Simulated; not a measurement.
{"material": "Er₅Ga₃ on InAlP₂(001)", "family": "metallic compounds on III–V and II–VI semiconductors", "design": {"semiconductor": "InAlP2", "face": "(001)", "contact": "Er5Ga3"}, "name": "Er₅Ga₃ on InAlP₂(001)", "semiconductor": "InAlP2", "semiconductor_face": "(001)", "contact": "Er5Ga3", "contact_structure": "relaxed from COD 1525047", "contact_space_group": "P6_3/mcm", "spin": "none, so any magnetic order is left out", "terminating_element": null, "segregated_element": null, "method": "Periodic cells of alternating semiconductor and contact, each with two interfaces and its own orientation of the contact, which takes the strain. The learned potential PET-MAD chose each cell's endings and arrangement. Our DFT code then relaxed all but the semiconductor's middle in r²SCAN (PAW, 480 eV). A barrier joins r²SCAN's Fermi level to the bulk's HSE06 band edges through the electrostatic potential in that middle, with spin–orbit coupling in the valence edge. It and the interface energy are means of the cell's two interfaces. The interface energy is against the bulk semiconductor and the strained contact, whose strain energy is the learned potential's, at the chemical potentials given, which are in the middle of any range that is left free, and against the pure element for any added atoms. That with no reservoir has each cell at the potentials that favour it least, of those that the two crystals allow with the difference between the two mixed elements held as given. A relaxation has settled once its forces are under 0.12 eV/Å and the next step promises under 0.03 eV, or once they are under 0.35 eV/Å and two steps have gained under 0.03 eV.", "check_against_measurements": {"summary": "This method failed its comparison with measurements on such contacts. Against 47 published barriers of cleanly laid contacts on III–V crystals, nearly all pure metals and two on an antimony-covered face, it was 0.30 eV off (root mean square), and 0.19 eV too low on average. The difference between two contacts on one crystal was 0.22 eV off, which is worse than the 0.17 eV of predicting none, though the difference between two semiconductors under one metal did beat that. These compounds, the ordered alloys and interface energies are unchecked. So these values are this method's, and aren't known to be a real contact's.", "properties": {}}, "known_limit": "Where our DFT code holds a lanthanide's 4f shell in the core, it uses pslibrary's PAW files with an added f projector. That projector was set by agreement with VASP, so a repeat in VASP isn't wholly independent.", "notes": ["the 4f electrons of Er are held in the core, as for a trivalent atom", "every interface is clean and at 0 K; the search lets the outer 3 to 4 Å of each crystal mix, which for a reactive metal can take up most or all of the contact, as that may be only 11 Å thick", "the search is short and can miss the lowest arrangement, and the barriers have no image lowering or band bending", "the k-mesh is shifted to leave out the zone's centre, so states at a band's very edge aren't sampled; a negative barrier means that the Fermi level lies in the band, and its size is rough", "VASP supplied the band edges' small steps from the k-mesh to the true extrema, and the spin–orbit shift", "the learned potential was given Y in place of Er", "the two mixed elements' chemical potentials differ as the energies of formation of InP and AlP do, or as nearly as the contact allows", "InAlP₂ is an ordered crystal, which stands for the alloy with equal parts"], "caution": "Some of these results are doubtful; see the notes after them.", "electron_barrier_eV": 0.67, "hole_barrier_eV": 1.56, "hse06_band_gap_eV": 2.23, "interface_energy_J_per_m2": -1.5, "interface_energy_with_no_reservoir_J_per_m2": -0.75, "values_are": "means over the cells", "cells_without_a_result": 0, "barrier_standard_error_eV": 0.14, "barrier_standard_error_is": "from the 0.14 eV by which such a contact's cells usually scatter", "chemical_potentials_against_the_elements_eV": {"In": -0.36, "Al": -1.1, "P": -0.36, "Er": -0.46, "Ga": -0.77}, "cells": [{"contact_face": "(10-10)", "contact_strains_percent": [-5.4, -6.4], "area_angstrom2": 96.6, "formula": "Al24Er40Ga16In24P56", "electron_barrier_eV": 0.67, "hole_barrier_eV": 1.56, "interface_energy_J_per_m2": -1.5, "k_mesh": [4, 2, 1], "largest_force_eV_per_angstrom": 0.08, "relaxation_settled": true, "thickest_mixed_layer_angstrom": 5.7, "contact_atoms": 56, "contact_atoms_over_3.6_angstrom_from_the_semiconductors": 24, "structure_from_the_learned_potential": {"lattice_angstrom": [[8.024, 0.0, 0.0], [0.0, 12.035, 0.0], [-1.07, -3.313, 38.593]], "species": ["Ga", "Er", "Er", "Ga", "Er", "Ga", "P", "Er", "Ga", "Er", "Er", "Er", "Er", "P", "P", "Er", "P", "Er", "Er", "P", "P", "P", "In", "Er", "In", "In", "In", "In", "Er", "In", "P", "P", "P", "P", "P", "P", "Al", "Al", "Al", "Al", "Al", "Al", "P", "P", "P", "P", "P", "P", "In", "In", "In", "In", "In", "In", "P", "P", "P", "P", "P", "P", "Al", "Al", "Al", "Al", "Al", "Al", "P", "P", "P", "P", "P", "P", "In", "In", "In", "In", "In", "In", "P", "P", "P", "P", "P", "P", "Al", "Al", "Al", "Al", "Al", "Al", "P", "P", "P", "P", "P", "P", "In", "In", "In", "In", "In", "In", "P", "P", "P", "P", "P", "P", "Al", "Al", "Al", "Al", "Al", "Al", "P", "P", "Er", "P", "Er", "P", "Er", "Er", "P", "Er", "Er", "Er", "P", "P", "Er", "Er", "Er", "Ga", "Er", "Ga", "Ga", "Ga", "Er", "Er", "Er", "Er", "Er", "Er", "Er", "Er", "Ga", "Ga", "Ga", "Ga", "Ga", "Ga", "Ga", "Ga", "Er", "Er", "Er", "Er", "Er", "Er", "Er", "Er"], "cartesian_positions_angstrom": [[0.926, 0.306, -15.769], [6.083, 0.636, -15.767], [1.933, 3.283, -15.697], [7.422, 9.928, -15.721], [2.181, 9.36, -15.632], [7.11, 3.709, -15.466], [4.505, 7.992, -15.485], [6.792, 6.713, -15.255], [1.601, 6.313, -15.323], [2.892, 0.224, -13.734], [4.984, 3.254, -13.594], [5.596, 9.782, -13.512], [3.593, 6.81, -13.184], [5.455, 0.518, -13.04], [2.396, 3.043, -13.02], [7.987, 1.62, -13.0], [3.06, 9.566, -12.752], [0.438, 4.95, -12.696], [0.612, 8.525, -12.573], [6.279, 7.082, -12.263], [6.53, 3.437, -11.335], [1.518, 0.286, -11.19], [7.142, 11.212, -10.928], [4.076, 11.762, -10.527], [1.955, 6.157, -10.155], [1.835, 2.798, -10.068], [6.065, 5.452, -9.994], [1.724, 9.47, -9.795], [6.272, 8.56, -9.657], [6.362, 1.631, -9.519], [3.991, 1.905, -8.508], [4.002, 6.016, -8.52], [4.027, 9.926, -8.472], [8.009, 6.167, -8.393], [7.872, 10.086, -8.112], [0.253, 2.091, -8.049], [4.008, 3.963, -7.119], [4.021, 11.988, -7.05], [3.998, 7.983, -7.05], [8.005, 4.132, -6.956], [0.057, 0.051, -6.88], [0.003, 8.084, -6.896], [6.003, 0.009, -5.7], [5.969, 4.032, -5.728], [5.973, 8.009, -5.696], [2.081, -0.024, -5.667], [2.04, 4.048, -5.734], [2.039, 8.001, -5.709], [6.018, 10.03, -4.14], [6.018, 2.006, -4.14], [6.018, 6.018, -4.14], [2.006, 10.03, -4.14], [2.006, 2.006, -4.14], [2.006, 6.018, -4.14], [0.0, 10.03, -2.588], [0.0, 2.006, -2.588], [0.0, 6.018, -2.588], [4.012, 10.03, -2.588], [4.012, 2.006, -2.588], [4.012, 6.018, -2.588], [0.0, 0.0, -1.294], [0.0, 4.012, -1.294], [0.0, 8.024, -1.294], [4.012, 12.035, -1.294], [4.012, 4.012, -1.294], [4.012, 8.024, -1.294], [6.018, 0.0, 0.0], [6.018, 4.012, 0.0], [6.018, 8.024, 0.0], [2.006, 0.0, 0.0], [2.006, 4.012, 0.0], [2.006, 8.024, 0.0], [6.018, 10.03, 1.552], [6.018, 2.006, 1.552], [6.018, 6.018, 1.552], [2.006, 10.03, 1.552], [2.006, 2.006, 1.552], [2.006, 6.018, 1.552], [0.0, 10.03, 3.104], [0.0, 2.006, 3.104], [0.0, 6.018, 3.104], [4.012, 10.03, 3.104], [4.012, 2.006, 3.104], [4.012, 6.018, 3.104], [0.0, 0.0, 4.398], [0.0, 4.012, 4.398], [0.0, 8.024, 4.398], [4.012, 12.035, 4.398], [4.012, 4.012, 4.398], [4.012, 8.024, 4.398], [6.013, -0.011, 5.685], [6.021, 4.051, 5.693], [6.033, 7.988, 5.682], [2.003, -0.017, 5.719], [2.001, 4.006, 5.687], [1.998, 8.008, 5.768], [6.073, 9.989, 7.181], [5.901, 2.025, 7.176], [2.026, 2.016, 7.227], [6.143, 6.039, 7.291], [2.05, 5.948, 7.302], [1.968, 10.045, 7.313], [7.943, 2.008, 8.634], [4.114, 5.903, 8.813], [4.096, 10.044, 8.75], [3.97, 2.15, 8.885], [7.912, 9.954, 8.972], [0.072, 6.016, 9.011], [4.056, 0.044, 9.918], [3.747, 7.966, 9.862], [1.12, 8.025, 9.968], [7.593, 3.863, 10.013], [7.857, 0.108, 9.968], [4.819, 4.099, 10.268], [1.887, 11.941, 11.068], [5.767, 0.363, 11.674], [3.208, 2.125, 12.038], [5.015, 7.826, 11.97], [6.986, 9.744, 11.954], [0.881, 3.658, 12.04], [7.297, 6.137, 12.135], [3.218, 9.989, 12.435], [1.109, 8.063, 12.326], [2.97, 5.801, 12.331], [6.148, 3.18, 12.731], [0.349, 0.616, 13.21], [7.113, 10.621, 14.648], [6.638, 5.098, 14.688], [5.014, 7.332, 14.847], [5.181, 0.538, 14.783], [1.125, 8.893, 14.948], [4.029, 3.751, 14.807], [1.027, 3.6, 14.861], [3.814, 9.906, 15.292], [2.402, -0.062, 15.065], [2.458, 6.097, 15.22], [6.259, 9.473, 17.081], [6.296, 3.238, 16.818], [0.057, 0.214, 16.851], [-0.075, 6.242, 16.924], [2.852, 1.865, 17.485], [2.795, 7.899, 17.75], [3.453, 10.95, 17.922], [3.516, 4.879, 17.723], [0.742, 9.776, 18.377], [0.749, 3.668, 18.262], [5.63, 0.723, 18.24], [5.507, 6.849, 18.297], [4.728, 9.012, 19.747], [4.804, 2.899, 19.493], [1.483, 0.043, 19.7], [1.538, 5.924, 19.668], [6.779, 10.899, 20.27], [6.809, 4.859, 20.107], [7.47, 1.892, 20.412], [7.485, 7.827, 20.24], [2.188, 9.394, 21.015], [2.372, 3.35, 20.951], [4.012, 0.433, 21.046], [4.024, 6.438, 21.061]]}, "structure_relaxed_in_r2scan": {"lattice_angstrom": [[8.024, 0.0, 0.0], [0.0, 12.035, 0.0], [-1.276, -3.254, 38.043]], "species": ["Ga", "Er", "Er", "Ga", "Er", "Ga", "P", "Er", "Ga", "Er", "Er", "Er", "Er", "P", "P", "Er", "P", "Er", "Er", "P", "P", "P", "In", "Er", "In", "In", "In", "In", "Er", "In", "P", "P", "P", "P", "P", "P", "Al", "Al", "Al", "Al", "Al", "Al", "P", "P", "P", "P", "P", "P", "In", "In", "In", "In", "In", "In", "P", "P", "P", "P", "P", "P", "Al", "Al", "Al", "Al", "Al", "Al", "P", "P", "P", "P", "P", "P", "In", "In", "In", "In", "In", "In", "P", "P", "P", "P", "P", "P", "Al", "Al", "Al", "Al", "Al", "Al", "P", "P", "P", "P", "P", "P", "In", "In", "In", "In", "In", "In", "P", "P", "P", "P", "P", "P", "Al", "Al", "Al", "Al", "Al", "Al", "P", "P", "Er", "P", "Er", "P", "Er", "Er", "P", "Er", "Er", "Er", "P", "P", "Er", "Er", "Er", "Ga", "Er", "Ga", "Ga", "Ga", "Er", "Er", "Er", "Er", "Er", "Er", "Er", "Er", "Ga", "Ga", "Ga", "Ga", "Ga", "Ga", "Ga", "Ga", "Er", "Er", "Er", "Er", "Er", "Er", "Er", "Er"], "cartesian_positions_angstrom": [[0.798, 1.013, -15.674], [5.865, 0.735, -15.608], [2.21, 3.648, -15.458], [7.866, 10.609, -15.223], [2.533, 9.524, -15.462], [7.32, 3.307, -15.316], [4.941, 8.179, -15.429], [6.542, 6.093, -15.092], [1.322, 6.747, -15.073], [2.855, 0.365, -13.716], [4.996, 3.286, -13.4], [5.662, 9.881, -13.459], [3.66, 6.897, -13.332], [5.41, 0.581, -12.901], [2.422, 3.094, -12.842], [7.979, 1.706, -12.87], [3.168, 9.666, -12.629], [0.539, 5.032, -12.533], [0.693, 8.57, -12.697], [6.353, 7.102, -12.22], [6.645, 3.491, -11.245], [1.521, 0.33, -11.174], [7.192, 11.249, -10.892], [4.066, 11.695, -10.58], [2.023, 6.038, -10.07], [1.8, 2.852, -10.034], [6.082, 5.534, -9.982], [1.723, 9.336, -9.86], [6.288, 8.614, -9.732], [6.303, 1.629, -9.495], [3.938, 1.927, -8.497], [4.043, 5.995, -8.445], [4.018, 9.905, -8.498], [8.022, 6.158, -8.347], [7.901, 10.074, -8.142], [0.226, 2.084, -8.037], [4.015, 3.952, -7.093], [3.994, 11.981, -7.079], [4.007, 7.981, -7.044], [7.999, 4.124, -6.945], [0.035, 0.036, -6.889], [-0.015, 8.074, -6.899], [5.98, 0.003, -5.706], [5.974, 4.025, -5.703], [5.974, 8.018, -5.676], [2.063, -0.026, -5.671], [2.034, 4.041, -5.713], [2.031, 8.009, -5.698], [6.018, 10.03, -4.14], [6.018, 2.006, -4.14], [6.018, 6.018, -4.14], [2.006, 10.03, -4.14], [2.006, 2.006, -4.14], [2.006, 6.018, -4.14], [0.0, 10.03, -2.588], [0.0, 2.006, -2.588], [0.0, 6.018, -2.588], [4.012, 10.03, -2.588], [4.012, 2.006, -2.588], [4.012, 6.018, -2.588], [0.0, 0.0, -1.294], [0.0, 4.012, -1.294], [0.0, 8.024, -1.294], [4.012, 12.035, -1.294], [4.012, 4.012, -1.294], [4.012, 8.024, -1.294], [6.018, 0.0, 0.0], [6.018, 4.012, 0.0], [6.018, 8.024, 0.0], [2.006, 0.0, 0.0], [2.006, 4.012, 0.0], [2.006, 8.024, 0.0], [6.018, 10.03, 1.552], [6.018, 2.006, 1.552], [6.018, 6.018, 1.552], [2.006, 10.03, 1.552], [2.006, 2.006, 1.552], [2.006, 6.018, 1.552], [0.0, 10.03, 3.104], [0.0, 2.006, 3.104], [0.0, 6.018, 3.104], [4.012, 10.03, 3.104], [4.012, 2.006, 3.104], [4.012, 6.018, 3.104], [0.0, 0.0, 4.398], [0.0, 4.012, 4.398], [0.0, 8.024, 4.398], [4.012, 12.035, 4.398], [4.012, 4.012, 4.398], [4.012, 8.024, 4.398], [6.018, -0.032, 5.669], [6.029, 4.055, 5.697], [6.024, 7.994, 5.685], [2.016, 0.039, 5.708], [1.993, 3.984, 5.698], [2.02, 7.992, 5.745], [6.087, 9.989, 7.21], [5.959, 1.999, 7.157], [1.984, 2.024, 7.323], [6.115, 6.047, 7.309], [2.02, 5.932, 7.302], [2.11, 10.072, 7.24], [7.903, 1.886, 8.748], [4.07, 5.938, 8.811], [4.15, 10.137, 8.848], [4.039, 2.148, 8.815], [8.086, 9.887, 8.75], [0.033, 5.952, 9.025], [4.073, 0.174, 10.104], [3.689, 8.007, 9.856], [0.995, 8.036, 9.948], [7.46, 3.792, 10.064], [7.928, -0.169, 10.014], [4.582, 4.061, 10.273], [1.938, 12.068, 11.101], [5.313, 0.677, 12.136], [2.949, 2.205, 12.334], [4.806, 7.839, 11.997], [6.548, 9.958, 12.17], [0.625, 3.728, 12.143], [7.082, 6.19, 12.047], [2.969, 9.901, 12.332], [0.77, 8.163, 12.288], [2.728, 5.815, 12.372], [5.891, 3.398, 12.888], [0.015, 0.725, 12.934], [7.108, 10.904, 14.654], [6.675, 5.32, 14.685], [4.814, 7.266, 14.781], [5.058, 0.7, 14.898], [0.902, 8.969, 14.888], [3.718, 3.958, 14.832], [0.772, 3.565, 14.912], [3.539, 10.113, 15.111], [2.173, 0.515, 15.004], [2.266, 6.157, 15.218], [5.92, 9.698, 16.837], [6.038, 3.604, 16.853], [-0.088, 0.428, 16.826], [-0.175, 6.42, 16.897], [2.709, 2.183, 17.425], [2.696, 8.018, 17.598], [3.082, 11.195, 17.735], [3.292, 5.02, 17.759], [0.477, 9.673, 17.903], [0.528, 3.893, 18.252], [5.367, 0.931, 17.983], [5.326, 6.907, 18.058], [4.506, 9.377, 19.501], [4.664, 3.067, 19.498], [1.39, 0.505, 19.609], [1.318, 6.102, 19.602], [6.777, 11.129, 19.799], [6.678, 5.035, 20.456], [7.24, 2.096, 20.202], [7.199, 8.023, 19.942], [1.849, 9.64, 20.603], [2.176, 3.452, 20.883], [3.919, 0.47, 20.786], [3.948, 6.777, 20.694]]}}], "notes_on_the_results": {"notes": ["in cell 1 the two interfaces together are rich in the semiconductor's anions, as the search could choose among a face's endings and add atoms; a real contact with fewer to draw on could have another barrier", "in its cell the two crystals have mixed, so the interface isn't abrupt: the barrier there is that of the mixed layer found, and not of the contact's own crystal and face, and the interface energy includes the heat of that reaction, as far as this thin cell and short search let it go", "the search could add or remove atoms at the chemical potentials given, as if from a reservoir, and the interface energy includes what that gained; had the two crystals been their only source, with pure elements left over or the alloy's proportions shifted, the same cells would give −0.75 J/m², or less if those elements reacted in turn", "the learned potential has this contact's own cell up to 4% from r²SCAN's, so its choice of cells, and the strain energy that the interface energy rests on, are less sure", "along (001) this ordered alloy is a stack of pure planes, and the search tried only three of each face's four endings, so which parent compound's layer meets the contact, and a surplus of up to a plane, may come from that limit or from only a slight preference"]}, "run_times": ["structure search with the learned potential PET-MAD (160 atoms): 922 s on 16 vCPUs (AMD EPYC).", "r²SCAN relaxation in our DFT code (160 atoms): 1,231 s on 16 vCPUs (AMD EPYC).", "r²SCAN single point in our DFT code (160 atoms): 1,286 s on 16 vCPUs (AMD EPYC)."]}